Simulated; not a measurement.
{"material": "amorphous Ge₂Sb₂Se₄Te", "nominal_atomic_percent": {"Ge": 22.22, "Sb": 22.22, "Se": 44.44, "Te": 11.11}, "how_its_cells_were_made": "A learned potential (a NEP) cooled 6 melts of about 99 atoms (starting temperature 1200 K) at 0.7 K/ps, under 0.3 GPa, and another, PET-MAD, annealed them. VASP, in r²SCAN+rVV10 without spin, then relaxed each glass's atoms and volume at 0 K. The melts were cooled under a load, which was chosen to bring six trial glasses near their measured densities. So fast a quench leaves more disorder than a real glass has, and the composition may really crystallise or unmix.", "cell": "Number 1 of 6. One cell's values scatter about the glass's.", "atoms_in_the_cell": {"Ge": 22, "Sb": 22, "Se": 44, "Te": 11}, "structure": {"method": "A learned potential's quench, last relaxed in r²SCAN+rVV10 by our DFT code.", "cubic_cell_side_angstrom": 14.451, "positions_angstrom": {"Ge": [[12.19, 0.42, 1.93], [9.71, 8.34, 12.68], [6.38, 3.9, 13.81], [14.3, 5.78, 5.66], [8.22, 4.4, 5.38], [12.88, 3.17, 10.48], [0.74, 10.06, 9.41], [2.24, 8.2, 1.74], [7.8, 11.86, 12.11], [0.19, 3.14, 13.12], [3.34, 4.79, 11.0], [6.43, 5.96, 8.3], [2.59, 12.5, 7.83], [3.67, 5.17, 0.5], [0.98, 13.5, 11.43], [2.99, 5.76, 7.7], [6.67, 11.66, 4.53], [11.51, 10.39, 10.95], [9.25, 10.0, 4.57], [8.06, 0.18, 9.7], [13.99, 12.4, 4.28], [0.39, 3.49, 8.91]], "Sb": [[14.24, 11.58, 1.65], [1.97, 9.61, 12.36], [3.34, 11.28, 3.36], [12.95, 11.04, 6.42], [0.6, 7.81, 14.15], [10.96, 4.54, 13.26], [12.2, 8.6, 5.08], [4.07, 11.03, 13.87], [4.81, 9.04, 9.85], [10.72, 11.9, 0.46], [6.19, 7.66, 6.31], [11.91, 13.06, 10.82], [0.62, 1.77, 4.88], [11.49, 3.1, 7.24], [14.24, 3.83, 1.79], [8.86, 5.86, 2.07], [8.27, 1.32, 12.2], [6.82, 10.01, 7.96], [5.53, 0.3, 6.93], [4.7, 0.23, 10.87], [6.08, 2.3, 3.48], [7.93, 11.13, 0.35]], "Se": [[6.41, 7.03, 10.42], [13.35, 3.8, 4.38], [12.88, 1.61, 12.27], [1.81, 2.73, 11.13], [5.73, 6.15, 14.27], [10.13, 5.25, 4.23], [1.78, 6.3, 9.66], [0.36, 12.57, 9.06], [4.33, 2.03, 5.37], [10.97, 9.63, 2.98], [10.22, 13.4, 12.76], [1.4, 1.91, 2.29], [3.62, 7.8, 6.64], [10.62, 3.06, 9.7], [2.02, 5.78, 13.3], [0.15, 11.44, 12.64], [2.22, 12.52, 1.38], [6.76, 3.39, 11.52], [4.4, 9.15, 1.37], [8.83, 12.25, 5.25], [3.3, 12.57, 11.37], [13.3, 5.1, 12.07], [3.24, 0.5, 8.25], [9.89, 8.63, 6.37], [11.84, 9.35, 13.11], [1.89, 4.43, 6.1], [10.02, 13.91, 1.98], [5.15, 11.22, 6.34], [6.24, 13.06, 9.53], [13.62, 13.88, 0.39], [11.88, 2.68, 1.45], [8.56, 5.05, 7.68], [12.85, 0.17, 4.28], [7.17, 9.5, 3.57], [1.06, 9.41, 3.38], [9.6, 6.19, 11.73], [12.82, 5.3, 7.67], [9.13, 9.81, 10.83], [8.32, 8.59, 0.09], [4.71, 4.27, 8.39], [6.36, 14.28, 13.15], [5.84, 9.88, 12.14], [7.12, 1.88, 8.33], [8.28, 2.06, 4.88]], "Te": [[5.55, 13.23, 2.87], [6.11, 5.18, 4.08], [0.97, 9.73, 6.76], [4.22, 2.66, 0.16], [2.73, 5.86, 2.81], [11.51, 6.28, 0.94], [1.93, 13.25, 5.13], [12.72, 8.96, 9.19], [10.05, 13.23, 8.69], [8.45, 3.25, 0.82], [13.58, 1.25, 7.67]]}}, "density": {"method": "The volume that VASP's r²SCAN+rVV10 gave after the learned potential's quench.", "known_error": "It was about 4% under the measured density in 32 chalcogenide glasses and films.", "g_per_cm3": 5.04}, "thermal_conductivity": {"method": "Calculated by the harmonic theory of Allen and Feldman, in r²SCAN+rVV10 without spin, by our plane-wave PAW DFT code. That relaxed the cell's atoms again at its volume, to 0.003 eV/Å, and found its force constants by perturbation theory, at 300 eV and Γ. They were interpolated to 4×4×4 wavevectors, with the long-ranged forces of the Born charges. A mode's diffusivity sums its couplings to the others by the heat flux, and we gave that sum's delta function a Gaussian's standard deviation of 0.36 meV, which is four spacings of the lower half of the modes. The modes have Bose–Einstein statistics, and the structure is frozen at every temperature. Anharmonicity, the long free paths of sound waves, any electrons' heat and a film's interfaces are left out.", "known_error": "It usually reads low, and it failed its check on changes. For about 35 chalcogenide glasses and films at room temperature, it gave a median of about 0.75 of the measured value, and 0.6 to 1.15 for eight in ten. Most bulk selenides read about 0.7, as did Ge₂Sb₂Te₅, the best-measured film, while one laboratory's films and two Te-rich glasses mostly read high. It followed the changes among bulk Ge–Ga–Se glasses, but among like tellurides it did worse than assuming none. Other temperatures are unchecked, and many such glasses soften or crystallise below 600 K.", "cautions": ["Some of these results are doubtful; see the notes after them."], "at_300_k_w_per_m_k": 0.144, "along_x_y_and_z_at_300_k_w_per_m_k": [0.142, 0.13, 0.16], "by_temperature_w_per_m_k": {"100 K": 0.133, "150 K": 0.139, "200 K": 0.142, "250 K": 0.143, "300 K": 0.144, "400 K": 0.145, "500 K": 0.145, "600 K": 0.145}, "notes_on_the_results": {"cautions": ["In this cell, some interpolated modes away from Γ are imaginary, and are left out."]}}, "dielectric_response": {"method": "Perturbation theory in r²SCAN+rVV10 by our DFT code, on one shifted k-point, with the ions' part from the harmonic modes at Γ. One soft mode can dominate that part in a cell.", "known_error": "These weren't checked against measurements, and defect levels in a quenched cell's gap can inflate them. In 99 chalcogenide cells the electronic constant was a median 6% above that of a method in VASP, and the static one 9%. In this cell, the program warned that the k-points may be too few for this response.", "electronic_dielectric_constant": 10.4, "static_dielectric_constant": 20.6, "mean_born_charges_e": {"Ge": 2.2, "Sb": 2.32, "Se": -1.91, "Te": -1.4}}, "run_times": ["r²SCAN+rVV10 relaxation, perturbation theory with a field and Allen–Feldman sums in our DFT code (99 atoms): 1,161 s on 16 vCPUs (AMD EPYC)."]}